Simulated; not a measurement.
{"formula": "BiMn4Se8", "space_group": "R-3m", "property": "band gap", "method": {"name": "HSE06, without phonons or spin–orbit coupling", "program": "dft", "known_error": "In our tests HSE06 and r²SCAN disagreed on which magnets are half-metals, as on Co₂MnSi and Co₂FeSi, and we have no test of one spin's gap against measurement."}, "notes": ["HSE06 exaggerates a metal's splitting of the spins, and can make a half-metal of one that really has no such gap, or no moments.", "The calculation keeps the crystal's symmetry, so it could miss a gap that needs orbitals or charges to order, or atoms to pair.", "The remaining notes are on the crystal's structure and ground state.", "Without a U, r²SCAN+rVV10 can turn an insulating sulfide or selenide with moments into a metal, as r²SCAN did GaV₄S₈ in our tests, though most such metals had no gap in HSE06 either.", "r²SCAN+rVV10 can give a metal moments that are too large, or that the real one lacks, and can choose the wrong order."], "caution": "The crystal's structure or ground state is in some doubt; see the notes after the results.", "values": {"band_gap_eV": 0.0, "gap_of_one_spin_eV": 2.08}, "structure": {"cell": {"a": 7.352, "c": 20.124}, "sites": [["Bi", "3a", 0, 0, 0], ["Mn", "3b", 0, 0, 0.5], ["Mn", "9d", 0.5, 0, 0.5], ["Se", "6c", 0, 0, 0.2346], ["Se", "18h", 0.1682, 0.8318, 0.0952]], "relaxed_in": "r²SCAN+rVV10", "starting_structure": "a calculated one from the Alexandria database"}, "ground_state": {"method": "r²SCAN+rVV10", "program": "dft", "energy_above_hull_meV_per_atom": 66, "band_gap_eV": 0.0, "band_gap_with_spin_orbit_eV": 0.0, "magnetic_order": "ferromagnetic"}, "notes_on_the_results": {"notes": ["It is a half-metal in HSE06: the minority spin has a gap of 2.08 eV, with the Fermi level about 0.8 eV above the gap's lower edge.", "In r²SCAN+rVV10 it is a half-metal too.", "The remaining notes are on the crystal's structure and ground state.", "The Mn ions lie on a symmetry axis and, by a rough count from the net moment, may have their d level partly filled, and no run started from a Jahn–Teller distortion that alternates from ion to ion. So r²SCAN+rVV10 could have missed a gap that needs such a distortion, or an order of the orbitals or charges."]}, "run_times": {"this_property": ["HSE06 single point with band energies (13 atoms, 4×4×4 k-mesh, bands at 6 k-points, spin-polarised): 99 s on 16 vCPUs (AMD EPYC).", "HSE06 single point with band energies (13 atoms, 4×4×4 k-mesh, bands at 6 k-points, spin-polarised): 82 s on 32 vCPUs (AMD EPYC).", "PBEsol+U single point, 2 runs (13 atoms, 2×2×2 k-mesh, spin-polarised): 6 s each on 4 vCPUs (AMD EPYC).", "PBEsol+U search for the lowest filling of the orbitals (13 atoms, 2×2×2 k-mesh, spin-polarised, light settings): 10 s on 4 vCPUs (AMD EPYC).", "Together these used 72 vCPU-minutes."]}}